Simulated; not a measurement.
{"material": "amorphous SiO₂/largely crystalline HfO₂ with an oxide layer of 75% Ca and 25% Sn", "family": "dipole layers between amorphous silica and largely crystalline hafnia", "design": {"dopant": "Sn", "codopant": "Ca", "share": 75}, "added_cations_1e14_per_cm2": {"Ca": 5.44, "Sn": 1.81}, "method": "Learned potentials made this structure. NEP89 quenched the two films, and PET-MAD relaxed them, and then, with every mass set to 25 u, melted the middle of the stack at 5000 K, held it at 3200 K for 4.5 ps, cooled it to 1400 K in 9 ps and then to 100 K, and relaxed it. r²SCAN at 500 eV (PAW, Γ point, dipole correction) then relaxed it for up to 12 steps, towards 0.12 eV/Å. Atoms tagged 0 stayed where the potentials put them, and those tagged 2 moved as one body. The undoped stacks' and crystalline oxides' values were calculated beforehand in the DFT code, with the same PAW files. A threshold shift is the vacuum step of a blank, which is the same stack with a layer of HfO₂, less this stack's.", "check_against_measurements": "This method missed its check: for six elements, differences between mean shifts were 0.32 V off, where 0.25 was allowed and predicting no change gives 0.44. That supports a large change's direction, and not its size. The other quantities are unchecked. No measured shift was compared for Ca. No measured shift was compared for Sn.", "limits": "There is no silicon channel, gate metal or fixed charge, and the layer was put at the interface by hand. The potentials have no explicit long-range electrostatics. PET-MAD's energies favour large dipoles more than r²SCAN's do, so it probably exaggerates differences between layers. The slab's free faces can set its gap. The melt's height is fixed by an assumed volume for each oxide, which the added thickness mostly repeats.", "note": "This is one small glass. Its step scatters from glass to glass by 0.6 to 1.2 V, depending on the layer, so only the mean of many is a prediction. A state's shares are as the DFT code divides it among the atoms, and another division would give other shares.", "zero_of_the_shifts": "The blank only adds HfO₂ to HfO₂, which should shift nothing, yet its vacuum step lies 0.26 ± 0.05 V from that of the stack with no layer, for an unknown cause. So the zero of these shifts is unsure by about that much, and those from the blank were mostly more negative than the measured ones.", "threshold_shift_of_all_cells_V": {"mean": -0.666, "standard_error": 0.08, "cells": 123, "mean_from_the_stack_with_no_layer": -0.394}, "r2SCAN": {"vacuum_step_hafnia_less_silica_eV": -1.698, "slab_gap_eV": 3.373, "highest_filled_state_shares": {"Si": 0.06, "O": 0.94, "Hf": 0.0, "Sn": 0.0, "Ca": 0.0}, "lowest_empty_state_shares": {"Si": 0.03, "O": 0.58, "Hf": 0.19, "Sn": 0.16, "Ca": 0.04}, "threshold_shift_V": 0.538, "largest_force_left_eV_per_angstrom": 0.091, "dopants": {"Ca": {"effective_coordination_number": 4.74, "oxygen_bond_angstrom": 2.332, "share_of_its_oxygens_on_Si": 0.42, "share_of_its_oxygens_on_Hf": 0.67}, "Sn": {"effective_coordination_number": 5.91, "oxygen_bond_angstrom": 2.086, "share_of_its_oxygens_on_Si": 0.6, "share_of_its_oxygens_on_Hf": 0.5}}, "Si_O_Si_bridges": 42, "oxygens_on_one_Si": 13, "O_O_bonds": 0}, "structure_from_the_learned_potentials": {"cell_angstrom": [10.5, 10.5, 29.0], "elements": "Si Si O O Si O Si O Si Si O O O O O O Si O O Si O O Si O O O O O Si O O O O Si O O Si Si O O Si O Si Si O O Si Si O O O O O O Si O O O O O O O Si O O Si O Si Si O O Si O O O O O O Hf O Hf O O O Hf O O O O O O O Hf O O Hf O O O Hf O Hf Hf Hf Hf O Hf O Hf Hf O Hf O O O O O Hf O O Hf Hf O O Hf Hf O O O O O O O O O Hf Hf O O O Hf O Hf Hf O Sn O Ca Ca O O Ca O O Sn O O Ca O O Ca Ca", "tags": "010100001110000111011110010011111110011000011100010101100011100111101110222111122111211111221222111121221221211221212112212121111211122211211112111111111111111111", "positions_angstrom": [[4.026, 0.804, 6.149], [7.992, 4.492, 11.176], [7.85, 9.579, 5.303], [7.983, 5.77, 10.123], [6.425, 9.243, 6.06], [7.815, 1.216, 8.516], [9.622, 6.257, 5.978], [5.628, 2.714, 8.796], [4.862, 8.175, 10.318], [2.646, 2.496, 10.504], [3.746, 7.407, 9.441], [0.784, 2.546, 5.458], [5.471, 4.987, 5.509], [0.204, 5.222, 5.277], [9.85, 6.064, 7.596], [6.284, 7.686, 9.717], [6.911, 2.069, 9.549], [1.694, 0.333, 10.181], [6.724, 6.075, 7.57], [6.69, 6.21, 9.193], [0.014, 4.468, 9.776], [3.535, 3.909, 10.269], [0.453, 4.33, 11.337], [9.876, 7.841, 5.631], [8.093, 5.905, 5.468], [4.611, 9.77, 10.3], [2.8, 4.302, 5.397], [1.184, 4.244, 7.47], [9.746, 8.264, 15.363], [6.278, 1.171, 10.715], [1.494, 6.447, 8.89], [2.438, 2.174, 8.945], [6.75, 0.502, 15.511], [4.665, 4.003, 9.076], [5.547, 5.19, 9.735], [3.598, 0.368, 7.682], [8.024, 10.09, 8.426], [2.175, 7.866, 9.236], [4.655, 7.688, 11.865], [4.524, 2.376, 5.992], [1.084, 0.961, 5.761], [5.212, 10.276, 5.676], [9.383, 9.387, 5.872], [8.779, 9.783, 11.53], [6.898, 4.699, 12.342], [3.728, 1.598, 11.328], [1.238, 4.073, 5.858], [2.177, 0.593, 8.471], [4.113, 4.438, 7.65], [5.259, 10.424, 12.76], [6.049, 7.687, 5.662], [1.992, 9.159, 8.379], [2.629, 0.649, 5.28], [8.403, 9.66, 9.952], [6.05, 4.14, 13.64], [6.734, 9.429, 7.662], [9.28, 9.691, 7.478], [1.032, 0.646, 7.349], [7.823, 3.182, 10.265], [2.414, 9.842, 12.634], [1.671, 8.162, 10.79], [10.432, 10.447, 5.179], [4.257, 4.004, 6.092], [8.23, 0.553, 12.388], [4.482, 4.339, 13.348], [1.469, 9.694, 11.318], [10.392, 9.635, 11.783], [0.467, 5.274, 8.49], [4.928, 0.535, 11.274], [8.11, 8.552, 12.385], [2.535, 2.743, 15.825], [6.55, 6.152, 5.975], [5.46, 9.826, 23.009], [7.926, 8.407, 21.666], [2.911, 9.949, 23.122], [3.256, 4.62, 17.951], [4.28, 8.319, 17.481], [0.219, 1.293, 21.113], [2.376, 7.806, 15.993], [10.434, 9.977, 23.165], [9.762, 1.403, 22.812], [1.095, 9.936, 19.618], [0.069, 8.109, 21.031], [1.466, 8.651, 17.555], [9.529, 4.74, 22.679], [7.318, 1.452, 17.665], [9.44, 8.227, 16.983], [7.47, 6.674, 19.669], [4.165, 2.687, 19.48], [0.21, 4.813, 21.055], [3.022, 6.607, 23.05], [7.95, 4.555, 21.495], [5.832, 1.562, 19.046], [0.526, 3.066, 22.959], [8.395, 6.432, 23.14], [6.682, 10.011, 21.439], [5.797, 8.708, 14.551], [1.216, 5.548, 12.018], [5.257, 5.229, 20.932], [3.099, 2.461, 17.683], [5.49, 1.35, 21.203], [6.036, 7.847, 18.806], [4.165, 8.289, 22.56], [1.855, 3.062, 21.433], [0.01, 8.277, 18.798], [2.678, 8.316, 21.146], [1.567, 10.012, 21.516], [8.002, 4.142, 17.112], [4.217, 1.103, 22.813], [0.126, 1.216, 18.78], [9.369, 2.72, 19.243], [9.587, 8.082, 22.717], [0.335, 6.492, 23.021], [5.348, 8.164, 20.794], [2.756, 4.854, 21.205], [9.84, 5.76, 18.368], [5.743, 1.793, 23.821], [4.984, 4.552, 18.997], [6.319, 10.087, 19.479], [8.613, 3.012, 23.521], [6.891, 6.381, 21.622], [8.485, 4.379, 19.071], [8.001, 0.922, 22.091], [1.894, 0.888, 17.753], [4.285, 4.99, 22.714], [8.377, 10.32, 17.005], [6.649, 3.434, 19.458], [9.972, 1.022, 16.813], [6.852, 8.775, 17.205], [3.441, 3.067, 22.883], [4.529, 0.682, 17.654], [9.264, 9.996, 18.846], [3.298, 7.114, 14.29], [5.514, 6.819, 22.996], [2.695, 1.198, 21.291], [1.649, 6.516, 21.452], [6.828, 2.845, 16.112], [6.329, 4.875, 15.094], [5.973, 4.345, 23.501], [5.183, 3.177, 17.119], [5.201, 9.739, 16.296], [5.698, 6.084, 17.923], [1.277, 5.158, 18.285], [6.802, 2.86, 22.581], [1.462, 3.106, 19.054], [7.18, 9.988, 13.726], [9.205, 6.936, 14.672], [3.644, 4.722, 15.456], [9.98, 7.012, 12.557], [1.364, 2.968, 11.414], [0.784, 8.594, 14.967], [3.488, 5.682, 11.906], [1.722, 6.0, 16.478], [6.562, 2.662, 14.093], [4.006, 8.823, 13.43], [9.426, 4.453, 11.987], [8.826, 9.598, 15.012], [1.439, 0.696, 15.525], [3.397, 9.69, 15.293], [1.58, 6.739, 19.381], [7.64, 6.234, 16.244], [3.081, 9.695, 18.743]]}, "structure_after_r2SCAN": {"cell_angstrom": [10.5, 10.5, 29.0], "elements": "Si Si O O Si O Si O Si Si O O O O O O Si O O Si O O Si O O O O O Si O O O O Si O O Si Si O O Si O Si Si O O Si Si O O O O O O Si O O O O O O O Si O O Si O Si Si O O Si O O O O O O Hf O Hf O O O Hf O O O O O O O Hf O O Hf O O O Hf O Hf Hf Hf Hf O Hf O Hf Hf O Hf O O O O O Hf O O Hf Hf O O Hf Hf O O O O O O O O O Hf Hf O O O Hf O Hf Hf O Sn O Ca Ca O O Ca O O Sn O O Ca O O Ca Ca", "tags": "010100001110000111011110010011111110011000011100010101100011100111101110222111122111211111221222111121221221211221212112212121111211122211211112111111111111111111", "positions_angstrom": [[4.026, 0.804, 6.149], [7.993, 4.479, 11.14], [7.85, 9.579, 5.303], [8.012, 5.769, 10.106], [6.425, 9.243, 6.06], [7.815, 1.216, 8.516], [9.622, 6.257, 5.978], [5.628, 2.714, 8.796], [4.895, 8.189, 10.217], [2.66, 2.509, 10.508], [3.822, 7.438, 9.274], [0.784, 2.546, 5.458], [5.471, 4.987, 5.509], [0.204, 5.222, 5.277], [9.85, 6.064, 7.596], [6.34, 7.701, 9.69], [6.914, 2.071, 9.54], [1.717, 0.282, 10.179], [6.724, 6.075, 7.57], [6.713, 6.213, 9.185], [0.022, 4.462, 9.776], [3.53, 3.913, 10.239], [0.439, 4.302, 11.338], [9.876, 7.841, 5.631], [8.093, 5.905, 5.468], [4.641, 9.787, 10.238], [2.8, 4.302, 5.397], [1.184, 4.244, 7.47], [9.57, 8.113, 15.174], [6.302, 1.189, 10.734], [1.518, 6.426, 8.901], [2.411, 2.164, 8.963], [6.752, 0.474, 15.377], [4.68, 4.013, 9.068], [5.559, 5.203, 9.73], [3.598, 0.368, 7.682], [8.024, 10.09, 8.426], [2.229, 7.85, 9.17], [4.67, 7.678, 11.752], [4.524, 2.376, 5.992], [1.084, 0.961, 5.761], [5.212, 10.276, 5.676], [9.383, 9.387, 5.872], [8.828, 9.756, 11.481], [6.858, 4.692, 12.263], [3.731, 1.584, 11.316], [1.238, 4.073, 5.858], [2.177, 0.593, 8.471], [4.113, 4.438, 7.65], [5.264, 10.39, 12.715], [6.049, 7.687, 5.662], [1.962, 9.149, 8.351], [2.629, 0.649, 5.28], [8.413, 9.645, 9.925], [5.929, 4.001, 13.428], [6.734, 9.429, 7.662], [9.28, 9.691, 7.478], [1.032, 0.646, 7.349], [7.847, 3.183, 10.216], [2.421, 9.792, 12.648], [1.862, 8.115, 10.772], [10.432, 10.447, 5.179], [4.257, 4.004, 6.092], [8.354, 0.544, 12.35], [4.378, 4.151, 13.066], [1.523, 9.621, 11.292], [10.429, 9.471, 11.682], [0.467, 5.274, 8.49], [4.94, 0.533, 11.237], [8.078, 8.557, 12.306], [2.713, 2.623, 15.682], [6.55, 6.152, 5.975], [5.738, 9.791, 22.794], [8.204, 8.372, 21.452], [3.189, 9.914, 22.907], [3.394, 4.557, 17.738], [4.637, 8.289, 17.555], [0.434, 1.297, 20.861], [2.112, 7.567, 15.597], [10.712, 9.942, 22.95], [10.04, 1.368, 22.598], [1.265, 9.838, 19.438], [0.304, 7.994, 20.806], [1.596, 8.527, 17.247], [9.807, 4.705, 22.465], [7.543, 1.494, 17.451], [9.57, 8.173, 16.79], [7.747, 6.598, 19.457], [4.376, 2.663, 19.338], [0.534, 4.779, 20.841], [3.3, 6.572, 22.835], [8.228, 4.52, 21.281], [6.04, 1.556, 18.835], [0.804, 3.031, 22.744], [8.673, 6.397, 22.925], [6.96, 9.976, 21.224], [5.855, 8.588, 14.434], [1.177, 5.535, 12.019], [5.529, 5.201, 20.733], [3.29, 2.38, 17.551], [5.768, 1.315, 20.989], [6.314, 7.867, 18.654], [4.443, 8.254, 22.346], [2.133, 3.027, 21.218], [0.17, 8.124, 18.578], [2.956, 8.281, 20.932], [1.845, 9.977, 21.301], [8.055, 4.269, 16.727], [4.495, 1.068, 22.598], [0.306, 1.196, 18.58], [9.723, 2.96, 18.722], [9.865, 8.047, 22.502], [0.613, 6.457, 22.806], [5.655, 8.164, 20.616], [3.034, 4.819, 20.991], [10.07, 5.929, 18.262], [6.021, 1.758, 23.606], [5.123, 4.531, 18.837], [6.65, 10.079, 19.245], [8.891, 2.977, 23.306], [7.169, 6.346, 21.408], [8.585, 4.506, 18.644], [8.279, 0.887, 21.876], [2.03, 0.828, 17.571], [4.563, 4.955, 22.5], [8.533, 10.311, 16.86], [6.86, 3.449, 19.208], [10.146, 0.955, 16.59], [7.048, 8.727, 16.96], [3.719, 3.032, 22.669], [4.676, 0.604, 17.527], [9.466, 9.959, 18.642], [3.34, 6.96, 14.086], [5.792, 6.784, 22.782], [2.973, 1.163, 21.077], [1.926, 6.481, 21.237], [6.912, 2.815, 15.888], [6.023, 4.708, 14.922], [6.251, 4.31, 23.286], [5.354, 3.039, 17.035], [5.298, 9.622, 16.202], [5.914, 6.039, 17.806], [1.404, 5.025, 18.22], [7.08, 2.825, 22.367], [1.753, 2.994, 18.974], [7.191, 9.988, 13.617], [8.861, 6.862, 14.507], [3.588, 4.614, 15.211], [9.922, 6.986, 12.497], [1.369, 2.951, 11.428], [0.57, 8.154, 14.51], [3.433, 5.722, 11.8], [1.69, 5.792, 16.294], [6.59, 2.582, 13.874], [4.059, 8.744, 13.355], [9.407, 4.396, 11.978], [8.842, 9.557, 14.862], [1.591, 0.716, 15.332], [3.419, 9.432, 15.254], [1.869, 6.681, 19.145], [7.166, 6.307, 15.836], [3.158, 9.553, 18.47]]}, "run_times": ["melt and quench of 2 cells with the learned potential PET-MAD, 64 runs (162 atoms): 1,901 to 6,134 s each on 4 vCPUs (AMD EPYC, Intel Xeon).", "r²SCAN relaxation, 128 runs (162 atoms): 123 to 1,045 s each on 16 vCPUs (AMD EPYC, Intel Xeon).", "HSE06 single point, 4 runs (162 atoms): 644 to 1,051 s each on 16 vCPUs (Intel Xeon)."]}